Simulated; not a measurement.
{"formula": "Ba2MgWO6", "space_group": "Fm-3m", "property": "a first look at the phonon spectrum and its stability", "method": {"name": "harmonic phonons in a learned potential, starting from the crystal as relaxed in r²SCAN", "program": "the learned potential PET-OMat", "settings": {"potential": "PET-OMat"}, "run_in": "PET-OMat", "by_quantity": ["standard entropy: PET-OMat, harmonic, on a structure that the potential relaxed and DFT didn't, at 298 K", "heat capacity: PET-OMat, harmonic, at constant volume, on a structure that the potential relaxed and DFT didn't, at 298 K", "highest phonon at Γ without LO–TO splitting: PET-OMat, harmonic, on a structure that the potential relaxed and DFT didn't"], "in_general": "The potential, and not DFT, relaxes the crystal. Force constants come from moving each atom in a supercell. A potential has no electric fields or spins, so the LO–TO splitting is missing. In PET-MAD, 14 of 217 non-magnetic crystals known at room temperature have imaginary modes, and nine in ten of the stable ones' entropies lie within 8% of measured ones (CRC Handbook; Robie and Hemingway, 1995). The potential gives the forces, and no DFT is run. Our own scripts relax the crystal, and find the force constants and frequencies at the calculated wavevectors. phonopy interpolates, and the scripts sum over its modes."}, "notes": ["Dispersion: every mode's frequency in cm⁻¹ along three lines from Γ, in the reciprocal axes of the conventional cell, up to the wave that doubles the primitive cell. A point with * is interpolated."], "structure": {"cell": {"a": 8.113}, "sites": [["Ba", "8c", 0.25, 0.25, 0.25], ["Mg", "4a", 0, 0, 0], ["W", "4b", 0.5, 0.5, 0.5], ["O", "24e", 0.262, 0, 0]], "relaxed_in": "r²SCAN", "starting_structure": "a measured one from the Crystallography Open Database"}, "values": {"has_no_imaginary_phonon_by_a_learned_potential": true, "lowest_optical_phonon_at_Γ_(negative_if_imaginary)_by_a_learned_potential_in_cm⁻¹": 116, "highest_phonon_at_Γ_without_the_LO_shift_by_a_learned_potential_in_cm⁻¹": 779, "lowest_phonon_among_the_waves_that_double_the_cell_(negative_if_imaginary)_by_a_learned_potential_in_cm⁻¹": 76, "most_imaginary_phonon_(negative_or_0_if_there_is_none)_by_a_learned_potential_in_cm⁻¹": 0, "top_of_the_phonon_spectrum_by_a_learned_potential_in_cm⁻¹": 784, "mean_phonon_frequency_by_a_learned_potential_in_cm⁻¹": 309, "ratio_of_the_lowest_phonon_gap's_upper_edge_to_its_lower_(1_if_there_is_no_gap)_by_a_learned_potential": 1.14, "zero-point_energy_by_a_learned_potential_in_meV_per_atom": 57.6, "vibrational_entropy_at_298_K_by_a_learned_potential_in_J/(K·mol_of_atoms)": 22.9, "harmonic_heat_capacity_at_298_K_by_a_learned_potential_in_J/(K·mol_of_atoms)": 20.2}, "notes_on_the_results": {"notes": ["Harmonic phonons in the learned potential PET-OMat, which learned PBE, from moving each atom in a supercell at least 11 Å across. The potential itself relaxed the crystal, to 13.93 Å³ per atom, and every value here is for that structure, which DFT didn't relax. The potential has no electric fields, so a polar insulator's LO–TO splitting is missing, and the top of its spectrum may be too low. PET-OMat learned the oxides and fluorides of W with a Hubbard U.", "Stability: no mode is imaginary at the wavevectors that were calculated, and the interpolation finds none between them, though it can miss a weak instability to a uniform strain.", "At Γ the optical modes are at 116 (×3), 129 (×3), 130 (×3), 263 (×3), 273 (×3), 323 (×3), 414 (×3), 539 (×2), 588 (×3) and 779 cm⁻¹. The whole spectrum's top is 784 cm⁻¹.", "On the zone's boundary, where a wave doubles the cell, the lowest mode at each point is 76 cm⁻¹ at L and 88 cm⁻¹ at X. The softest has 59% of its kinetic energy on Ba, 31% on W and 10% on O, and moves the atoms mostly across the wavevector. Ba moves furthest.", "Branches, with each element's share of their kinetic energy: 24 from 0 to 460 cm⁻¹ (51% O, 25% Ba, 12% Mg, 12% W); 5 from 526 to 711 cm⁻¹ (96% O); 1 from 760 to 784 cm⁻¹ (99% O). The widest gap between them spans 66 cm⁻¹. The lowest gap runs from 460 to 526 cm⁻¹, and the frequency of its upper edge is 1.14 times that of its lower edge.", "The mean frequency is 309 cm⁻¹. By element it is 108 for Ba, 278 for Mg, 198 for W and 401 for O. At 298 K the root-mean-square displacement along one axis is 0.076 Å for Ba, 0.076 Å for Mg, 0.054 Å for W and 0.084 Å for O.", "The zero-point energy is 57.6 meV per atom, and the vibrational free energy, with it, is 24 meV per atom at 298 K, −74 at 600 K and −260 at 1000 K. At 298 K the entropy is 22.9 and the heat capacity at constant volume 20.2 J/(K·mol of atoms), which is 81% of 3R. These leave out anharmonicity, thermal expansion and any part of the electrons or spins.", "Along (ζ, 0, 0), ζ = 0: 0 (×3), 116 (×3), 129 (×3), 130 (×3), 263 (×3), 273 (×3), 323 (×3), 414 (×3), 539 (×2), 588 (×3), 779; ζ = 1/2*: 71 (×2), 95, 101 (×2), 105, 134 (×2), 144, 155, 183 (×2), 267, 270 (×2), 278 (×2), 281, 335 (×2), 391, 412 (×2), 431, 543, 546, 584 (×2), 638, 781; ζ = 1: 88 (×2), 92, 93 (×2), 134 (×2), 146, 146, 156, 243, 244 (×2), 245 (×2), 286 (×2), 296, 374 (×2), 380 (×2), 440, 447, 545, 580 (×2), 603, 673, 760.", "Along (ζ, ζ, 0), ζ = 0: as above; ζ = 1/2*: 70, 88, 91, 102, 103, 117, 135, 140, 152, 182, 185, 194, 257, 269, 278, 279, 287, 319, 333, 348, 388, 397, 432, 450, 526, 552, 587, 588, 681, 776; ζ = 1: 88 (×2), 92, 93 (×2), 134 (×2), 146, 146, 156, 243, 244 (×2), 245 (×2), 286 (×2), 296, 374 (×2), 380 (×2), 440, 447, 545, 580 (×2), 603, 673, 760.", "Along (ζ, ζ, ζ), ζ = 0: as above; ζ = 1/4*: 53 (×2), 96, 102, 107 (×2), 133 (×2), 144, 152, 164 (×2), 254, 280 (×2), 282 (×2), 293, 325 (×2), 374, 409 (×2), 438, 532 (×2), 589 (×2), 637, 784; ζ = 1/2: 76 (×2), 95, 98 (×2), 115, 137 (×2), 159, 181, 189 (×2), 239, 287 (×2), 292, 295 (×2), 343 (×2), 397 (×2), 424, 460, 527 (×2), 588 (×2), 711, 770."]}, "run_times": {"this_calculation": ["The learned potential PET-OMat, relaxation, and finite-displacement phonons in a supercell (80 atoms, 60 displacements): 19 s on 4 vCPUs (AMD EPYC).", "phonopy, phonon spectrum and thermal properties from given force constants (10 atoms): 2 s on 4 vCPUs (AMD EPYC).", "phonopy, phonon dispersion from given force constants (10 atoms): 2 s on 4 vCPUs (AMD EPYC).", "Together these used 92 vCPU-seconds."]}}